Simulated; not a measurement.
{"film": "Ru", "face": "Ru(0001)", "precursor": "Ru(C6H6)(tmm)", "co_reactants": ["H2"], "abbreviations": {"tmm": "trimethylenemethane, C4H6", "C6H6": "benzene, C6H6"}, "about": "A calculated cycle of thermal atomic layer deposition (ALD), in growth on one face of the film itself, so it says nothing of nucleation on another material. Its values are calculated, and use a measurement only where they say so. The precursor and the process may never have been tried, and volatility wasn't calculated. * marks an adsorbed species, (g) a gas and (s) a solid. Formulas show which atoms are joined, and no multiple bonds.", "caveat": "In rev-vdW-DF2's tests of this slab with Cl, CO and an adatom, a finer k-mesh than the energies' moved an energy of adsorption by up to 0.01 eV (0.5%), a wider cell (where the site was the same) by 0.01 eV (0.6%), and more held layers by 0.07 eV (3.3%), where the percentages are of those energies' mean size.", "series": ["Thermal ALD on Ru(0001) with H2, in which the metal's precursor changes", "Thermal ALD on Ru(0001) from Ru(C6H6)(tmm), in which the co-reactant changes", "Thermal ALD from Ru(C6H6)(tmm) and H2, in which the film or its face changes"], "conditions": "Ru(C6H6)(tmm) at 10 Pa for 2 s, then H2 at 100 Pa for 10 s, each followed by 5 s in vacuum.", "method": {"slab": "The slab was cut from the crystal at rev-vdW-DF2's lattice (a = 2.711, c = 4.276 Å), and is 6.4 Å thick, with its lowest 50% of atoms held.", "dft": "Plane-wave PAW DFT in our DFT code. Each adsorbed fragment and each step was calculated alone on a slab about 11 to 14 Å wide. Learned potentials proposed poses and paths, and rev-vdW-DF2 gave the structures and the adsorbates' harmonic vibrations. r²SCAN+rVV10, optB88-vdW and RPBE are single points on those. optB88-vdW is close kin to rev-vdW-DF2, so their agreement shows little. RPBE has no dispersion, and can leave a molecule unbound on those structures, which acts as a false barrier to its landing, so its kinetics means little for bulky precursors.", "network": "The steps were listed by rule: the loss of each ligand, the scissions of small fragments, chosen transfers of H and of ligands, and the ways to volatile products. A step outside that list may be faster. A metal complex or silane that any of our cycles doses is taken only in the pose in which it lands, even where a step makes it on the face. Some have a form that is lower by 0.2 to about 2 eV, so such a step can be far too slow. A larger ligand breaks down only by the one or two routes that a rough search with the learned potential PET-MAD found easiest, and takes H in one order. That choice matters: for one Ru precursor, adding other cycles' carbon fragments cut the growth 7 to 600 times, and the precursor's own deposition thousands of times.", "rates": "Harmonic transition-state theory, on the adsorbates' own modes less a saddle's lowest, with those under 50 cm⁻¹ raised to that, and ideal gases with their full entropy. There's no tunnelling, and equivalent paths count once. Diffusion and a molecule's landing in its adsorbed state are assumed to have no barrier. An atom joins or leaves a solid, with no barrier, as a bare adatom. On a flat face a lone one usually lies well above the solid, so the last ligand may leave more easily at a real step or island. A metal atom can also do so with one of the face's O, as at a kink, and in a further run with one halogen. Either can give etching, which may or may not be real. Where DFT's layers of a compound film's own elements, or of Al or Zn, gather into islands, atoms also pass straight between those and the solids, which can speed etching as well as growth, though a step's values are a lone adatom's. Other atoms first have to leave theirs.", "simulation": "Our own mean-field rate equations, with 15 sites a nm² and nothing fitted to measurements, ran from the clean face for up to 100 cycles. Residues can go on building up for thousands, so even a growth that isn't marked as still changing may later fall, or stop. By-products never return, one with a metal, Si or B but no C or H leaves no faster than its vapour pressure in that functional allows (where it isn't also a reactant, and the calculated solids and 100 Pa of O2 can make it up; RPBE's is often many powers of ten above the others', and can give false etching), and the face keeps its structure. In a cycle, residues stay on top and block the face, and a solid that their chemical potentials favour is only noted. The precursor was also run by itself, on the steps that all its cycles on this face share, and once more with its metal's carbides, nitrides, oxides and phosphides free to grow and one atomic layer of the film within reach. Any carbon of its own can also become graphite, with no barrier, in a third such run, and in no other. In those three its own O, and its N except on a nitride, are crowded as its other fragments are. No other solid has a surface of its own, so the model can miss the growth of an oxide that ends a real window. The cycles ended sooner only where they repeated exactly, or were very slow to integrate. Any others are marked as still changing if their deposit varied by over 5% plus 0.005 atoms a nm² in the last 30, unless they swing. A swing's mean can depend on the time steps. Bare foreign adatoms that are under 1e-20 a site name no solid, unless the face also holds islands of them, or bare carbon chains.", "crowding": "A fragment's binding weakens as in DFT's layers of it, or of one with the same two or more atoms other than H, and steeply beyond the densest, which a small cell can make too sharp for a large ligand. Any other, and NH3, is raised by the layer's spreading pressure times its van der Waals footprint, and if it's volatile by at most its binding. Any attraction in DFT's layers is left out, unless single atoms gather into islands. A gas with a calculated vapour pressure counts as volatile above 1e-4 Pa, a sharp switch that can itself start or stop the growth. Only this cycle's own layers lend their curves, so another cycle on this face may crowd the same fragment differently. A molecule that may lie on top of the layer takes almost no room, so one that evaporates slowly can pile up past a layer. A metal complex's saddle is raised as its reactants are, and any other by the mean of its two sides. There are no hydrogen bonds between unlike species, so NH3 and H2O are hindered too much. In 5678 of our rev-vdW-DF2 calculations of a fragment or a saddle in a layer of another, made after this rule was chosen, the mean rise was 0.52 eV, and 0.80 eV by this rule, whose mean error was 0.50 eV (77% of the rises' mean size). 40% of those layers were of O, CO, Cl or F, and 75% on pure metals. A full layer can jam, since a step's products need their whole size in it, which can give a false lack of growth. Growth can be very sensitive to those sizes: making one residue 7% smaller cut one cycle's a hundredfold, and giving fragments that differ only in H their own sizes, in place of one, moved some onsets by over 200 K, in several functionals alike. The model also assumes that H crowds only H, that bare metal atoms crowd only each other, that a co-reactant's own O, N, halogen, Si, B, Al or Zn species crowd only each other (but for O beside a halide or oxide precursor), and that all the rest crowd each other. In DFT's layers those groups do crowd each other. The assumption stands in for a real layer's defects and for reactions on top of it, so the groups' amounts can add up to more than a real face holds. One further run has a single group. Where a layer was calculated in two cells, and its lone fragment binds more strongly in the wider one than in the narrower, that gain is left out, as is any smaller repulsion."}, "checks_against_measurements": ["This model missed our pass mark against published processes (70% of each outcome right, and temperatures within 50 K, better than guessing their median and 75% in order). So did an earlier version, whose cases guided its changes. It ran at its own doses, on flat faces, and is fitted to no case, but wasn't built blind to any. Growth counted, self-limited or not, at any temperature that the paper tried, unless one foreign solid stayed favoured. The figures are rev-vdW-DF2's. Its new cases are too few for a pass. Of 6 processes that grew the metal, it grew it in 3, but all of those are just old cases with one more dose. In 6 that grew an oxide or a nitride, it grew no metal, but nothing else either. For 7 precursors, its temperatures of decomposition were a mean 219 K from the published ones (42% of the absolute temperature; +162 K with its sign), or 120 K (23%; +40 K) if their carbon can become graphite, against 85 K for guessing their median. Many of the published ones are only upper bounds, and one is disputed. On the old cases, which are no test of the changes, it grew the metal in 19 of the 24 that did (RPBE in 4, and rev-vdW-DF2 in 2 if every adsorbate crowds every other), and wrongly in 3 of the 11 that didn't. It was off by 78 K (16%; +58 K) in 18 lowest reported temperatures of growth, against 47 K for guessing, and by 267 K (50%; +255 K) in 8 of decomposition, or 126 K (24%; +37 K) with graphite, against 86 K. Temperatures outside 50 to 650 °C count as those ends, and without graphite 9 of the 15 precursors didn't decompose below 650 °C. Most of the processes that grew the metal burn the ligands of Ru, Rh or Ir, and none confirms the model's growth from a chloride, or of a silicide or an aluminide.", "Against the tabulated enthalpies of 26 whole reactions of 12 precursors (halides, carbonyls and RuO₄), for each molecule of precursor, the mean absolute error was 1.57 eV (47% of the mean size) in rev-vdW-DF2, 1.59 (47%) in r²SCAN+rVV10, 1.94 (57%) in optB88-vdW and 1.76 (52%) in RPBE. Every one was too far uphill in every method, so the methods' spread doesn't show this error. VASP repeated three of them in all but RPBE, and was a further 0.05 to 0.36 eV uphill (2% to 13% of the error). In rev-vdW-DF2, 93 differences between them of over 0.3 eV (5.1 on average) were 15% off, and 95% had the right sign. So rev-vdW-DF2 missed our pass mark (0.5 eV and 15%). For 3 that burn two precursors' ligands, the mean absolute error was 5.53 eV (8.9% of the mean size) in rev-vdW-DF2, 4.46 (7.1%) in r²SCAN+rVV10, 5.67 (9.1%) in optB88-vdW and 4.88 (7.8%) in RPBE. So rev-vdW-DF2 missed our pass mark (the same).", "Against 15 barriers of small molecules on Ru, Rh, Ir and NiAl, derived from measurements (three are those of functionals that match molecular beams, one of them RPBE), the mean absolute error was 0.41 eV (46% of the mean size) in rev-vdW-DF2, 0.50 (55%) in r²SCAN+rVV10, 0.35 (39%) in optB88-vdW and 0.16 (18%) in RPBE. On average rev-vdW-DF2 put the 7 from the gas 0.56 eV (77%) too low, the 5 splittings on the surface 0.29 eV (31%) too low and the 3 recombinations 0.28 eV (22%) too high. In rev-vdW-DF2, 29 differences between them of over 0.2 eV (0.87 on average) were 58% off, and 86% had the right sign. So rev-vdW-DF2 missed our pass mark (0.2 eV and 25%, with differences under 50% off and 85% right in sign). RPBE met it. Trends between faces are barely tested. No measured case had a halogen, a precursor or a large ligand, or was on Mo or a silicide.", "Against 9 binding energies of H, O and small molecules on Ru, Rh and Ir, derived from measurements, the mean absolute error was 0.33 eV (29% of the mean size) in rev-vdW-DF2, 0.49 (43%) in r²SCAN+rVV10, 0.33 (29%) in optB88-vdW and 0.29 (25%) in RPBE. In rev-vdW-DF2, all of them were too strong. RPBE's error is mostly that of NH₃ and two alkanes, which it binds too weakly or not at all. In rev-vdW-DF2, 7 differences between them of over 0.2 eV (0.61 on average) were 25% off, and 100% had the right sign. So rev-vdW-DF2 missed our pass mark (0.2 eV and 25%, with differences under 50% off and 85% right in sign). Trends between faces are barely tested. No measured case had a halogen, a precursor or a large ligand, or was on Mo or a compound."], "this_network": {"fragments": 67, "steps": {"with a saddle": 81, "with an estimated top": 2}, "layers": 8}, "how_steps_are_given": "Each functional's list is the reaction energy and the barrier (electronic, in eV), and log10 of the rate constant per second at 200, 300 and 400 °C. All are for the bare face, and count from reactants that lie apart, so crowding changes them. A rate is the constant times each reactant's coverage, and a landing's is for one site at its dose's pressure. The bonds and the prefactor are rev-vdW-DF2's, and the prefactor goes with the electronic barrier at 300 °C. The lists of fastest steps rank only scissions, chosen transfers and desorption, and not additions or most other reverse steps, which may be faster.", "cycle": {"simulation": "rev-vdW-DF2's at 325 °C", "outcome": "self-limited growth, with solid C favoured", "its last cycle's balance for each Ru atom, to two figures, without traces but with side reactions, which an endless supply of gas can make huge": "Ru(C6H6)(tmm)(g) + 3 H2(g) → Ru(s) + 0.85 C6H6(g) + 0.43 CH3CHCH2(g) + 1.1 C2H4(g) + 1.5 CH4(g)", "route": "One closed route along that cycle's net flows, for one unit of Ru. Others run beside it, so its net reaction needn't be the balance.", "net": {"reaction": "Ru(C6H6)(tmm)(g) + H2(g) → Ru(s) + C6H6(g) + 2 C2H4(g)", "electronic energy, and free energy at 200, 300 and 400 °C with each gas at 1 bar, in eV": {"rev-vdW-DF2": [-1.18, -2.03, -2.23, -2.42], "r²SCAN+rVV10": [-1.12, -1.97, -2.17, -2.36], "optB88-vdW": [-1.3, -2.15, -2.34, -2.53], "RPBE": [-1.54, -2.4, -2.59, -2.78]}, "agreement": "The functionals agree on the sign at 300 °C, where they differ by up to 0.42 eV, or 18% of its mean size.", "by_other_methods": {"about": "Enthalpy at 298 K, partly from measurement. The gases and the solid's free atoms are in each method, in Gaussians, with rev-vdW-DF2's vibrations. The atoms condense by their elements' measured enthalpies of sublimation (CRC Handbook, 2000), and a compound forms from its elements in rev-vdW-DF2. It has no spin–orbit coupling, whose lowering of a heavy atom would put deposition further downhill. No rate or simulation uses it. Against the tabulated enthalpies of 12 reductions of gaseous halides and oxides by H₂, the mean absolute error was 0.46 eV (20% of the mean size) in ωB97M-V, 0.55 (23%) in ωB97M(2) and 0.35 (15%) in CCSD(T). So ωB97M-V missed our pass mark (0.5 eV and 15%). On the 26 reactions by which the slabs' methods were checked, the mean absolute error was 0.72 eV (21% of the mean size) in ωB97M-V, 0.85 (25%) in ωB97M(2) and 0.32 (9.4%) in CCSD(T). On the 3 that burn ligands, the mean absolute error was 1.68 eV (2.7% of the mean size) in ωB97M-V, 1.68 (2.7%) in ωB97M(2) and 0.32 (2.1%) in CCSD(T) (on the 1 that gave a value). No scored case had Rh or Ir.", "enthalpy_at_25_°C_eV": {"CCSD(T)": -0.99, "ωB97M-V": -1.64, "ωB97M(2)": -0.62}}}, "doses": [{"dose": "Ru(C6H6)(tmm)", "sum": "Ru(C6H6)(tmm)(g) → Ru(s) + C6H6(g) + CH2CC* + 1/3 CCHC* + 11/6 H2(g)", "steps": [{"step": "Ru(C6H6)(tmm)(g) → Ru(C6H6)(tmm)*", "rev-vdW-DF2": [-1.74, 0.0, 3.7, 3.7, 3.6], "r²SCAN+rVV10": [-2.09, 0.0, 3.7, 3.7, 3.6], "optB88-vdW": [-1.64, 0.0, 3.7, 3.7, 3.6], "RPBE": [0.19, 0.19, -2.0, -1.5, -1.1]}, {"step": "Ru(C6H6)(tmm)* → Ru(CH2C(CH)CH2)(C6H6)* + H*", "rev-vdW-DF2": [-2.59, 0.62, 7.4, 8.3, 8.9], "r²SCAN+rVV10": [-2.74, 0.66, 7.0, 7.9, 8.6], "optB88-vdW": [-2.54, 0.66, 7.0, 7.9, 8.6], "RPBE": [-2.11, 0.4, 9.7, 10.2, 10.5], "bonds_at_the_saddle": "C–H 1.51 Å", "log10_prefactor": 13.7}, {"step": "Ru(CH2C(CH)CH2)(C6H6)* → Ru(C6H6)* + CH2C(CH)CH2*", "rev-vdW-DF2": [0.04, 0.33, 9.6, 10.2, 10.6], "r²SCAN+rVV10": [-0.04, 0.32, 9.6, 10.2, 10.6], "optB88-vdW": [0.05, 0.33, 9.6, 10.2, 10.6], "RPBE": [-0.12, 0.29, 10.0, 10.5, 10.9], "bonds_at_the_saddle": "Ru–C 2.75 Å", "log10_prefactor": 13.1}, {"step": "Ru(C6H6)* → Ru* + C6H6*", "note": "Its top is the highest of several saddles.", "rev-vdW-DF2": [-0.42, 0.63, 5.4, 6.4, 7.1], "r²SCAN+rVV10": [-0.5, 0.64, 5.3, 6.4, 7.1], "optB88-vdW": [-0.25, 0.75, 4.1, 5.3, 6.2], "RPBE": [0.34, 1.38, -2.7, -0.2, 1.5], "bonds_at_the_saddle": "Ru–C 2.63 Å", "log10_prefactor": 11.9}, {"step": "C6H6* → C6H6(g)", "rev-vdW-DF2": [2.45, 2.45, -9.6, -5.1, -1.9], "r²SCAN+rVV10": [2.83, 2.83, -13.7, -8.5, -4.8], "optB88-vdW": [2.2, 2.2, -7.0, -2.9, -0.1], "RPBE": [0.64, 0.64, 9.6, 10.8, 11.6], "log10_prefactor": 16.4}, {"step": "CH2C(CH)CH2* → CH2C(C)CH2* + H*", "rev-vdW-DF2": [-0.33, 0.27, 11.1, 11.5, 11.8], "r²SCAN+rVV10": [-0.38, 0.26, 11.2, 11.6, 11.8], "optB88-vdW": [-0.29, 0.3, 10.7, 11.2, 11.5], "RPBE": [-0.29, 0.3, 10.7, 11.2, 11.5], "bonds_at_the_saddle": "C–H 1.59 Å", "log10_prefactor": 13.8}, {"step": "CH2C(C)CH2* → CH2C(C)CH* + H*", "rev-vdW-DF2": [0.1, 0.64, 7.6, 8.6, 9.3], "r²SCAN+rVV10": [0.06, 0.63, 7.7, 8.7, 9.4], "optB88-vdW": [0.21, 0.74, 6.5, 7.7, 8.5], "RPBE": [0.19, 0.72, 6.8, 7.9, 8.7], "bonds_at_the_saddle": "C–H 1.65 Å", "log10_prefactor": 14.2}, {"step": "CH2C(C)CH* → CH2CC* + CH*", "times": "1/3", "rev-vdW-DF2": [-0.5, 0.8, 5.6, 7.0, 8.0], "r²SCAN+rVV10": [-0.6, 0.85, 5.0, 6.5, 7.6], "optB88-vdW": [-0.48, 0.77, 5.9, 7.2, 8.2], "RPBE": [-0.49, 0.66, 7.0, 8.2, 9.0], "bonds_at_the_saddle": "C–C 1.87 Å", "log10_prefactor": 14.0}, {"step": "CH2C(C)CH* → CH2C(C)C* + H*", "times": "2/3", "rev-vdW-DF2": [0.2, 0.74, 6.7, 7.8, 8.6], "r²SCAN+rVV10": [0.14, 0.72, 6.9, 8.0, 8.8], "optB88-vdW": [0.31, 0.85, 5.5, 6.8, 7.8], "RPBE": [0.33, 0.88, 5.2, 6.6, 7.6], "bonds_at_the_saddle": "C–H 1.65 Å", "log10_prefactor": 14.3}, {"step": "CH2C(C)C* → CH2CC* + C*", "times": "2/3", "rev-vdW-DF2": [-0.64, 0.5, 8.3, 9.3, 9.9], "r²SCAN+rVV10": [-0.77, 0.55, 7.8, 8.8, 9.5], "optB88-vdW": [-0.68, 0.42, 9.2, 10.0, 10.5], "RPBE": [-0.7, 0.29, 10.6, 11.1, 11.5], "bonds_at_the_saddle": "C–C 1.89 Å", "log10_prefactor": 13.7}, {"step": "CH* + C* → CHC*", "times": "1/3", "rev-vdW-DF2": [0.3, 1.35, -1.4, 1.1, 2.9], "r²SCAN+rVV10": [0.41, 1.48, -2.8, 0.0, 1.9], "optB88-vdW": [0.32, 1.36, -1.5, 1.1, 2.8], "RPBE": [0.26, 1.31, -0.9, 1.5, 3.2], "bonds_at_the_saddle": "C–C 2.12 Å", "log10_prefactor": 13.0}, {"step": "CHC* + C* → CCHC*", "times": "1/3", "rev-vdW-DF2": [0.33, 1.23, 0.0, 2.3, 3.9], "r²SCAN+rVV10": [0.47, 1.34, -1.1, 1.4, 3.1], "optB88-vdW": [0.3, 1.25, -0.1, 2.2, 3.8], "RPBE": [0.27, 1.23, 0.1, 2.3, 3.9], "bonds_at_the_saddle": "C–C 1.90 Å", "log10_prefactor": 13.1}, {"step": "2 H* → H2*, with no saddle by assumption", "times": "11/6", "note": "Many starts of H2* fell apart as they relaxed on the learned potential PET-MAD, so the simulation lets it split and rejoin with no saddle, beside any path that has one. DFT didn't test that.", "reaction_energy_eV": {"rev-vdW-DF2": 0.71, "r²SCAN+rVV10": 0.77, "optB88-vdW": 0.67, "RPBE": 0.66}}, {"step": "H2* → H2(g)", "times": "11/6", "rev-vdW-DF2": [0.52, 0.52, 9.1, 9.9, 10.5], "r²SCAN+rVV10": [0.69, 0.69, 7.3, 8.5, 9.3], "optB88-vdW": [0.44, 0.44, 9.9, 10.6, 11.1], "RPBE": [0.28, 0.28, 11.6, 12.0, 12.3], "log10_prefactor": 14.5}, {"step": "Ru* → Ru(s)", "reaction_energy_eV": {"rev-vdW-DF2": -1.34, "r²SCAN+rVV10": -1.37, "optB88-vdW": -1.26, "RPBE": -1.24}}]}, {"dose": "H2", "sum": "CH2CC* + 1/3 CCHC* + 17/6 H2(g) → 2 C2H4(g)", "steps": [{"step": "CH2CC* → CH2C* + C*", "rev-vdW-DF2": [-0.57, 1.02, 2.2, 4.1, 5.4], "r²SCAN+rVV10": [-0.69, 1.01, 2.3, 4.1, 5.4], "optB88-vdW": [-0.57, 1.03, 2.1, 4.0, 5.3], "RPBE": [-0.53, 1.03, 2.1, 4.0, 5.3], "bonds_at_the_saddle": "C–C 2.02 Å", "log10_prefactor": 13.1}, {"step": "CCHC* → CHC* + C*", "times": "1/3", "rev-vdW-DF2": [-0.33, 0.91, 4.3, 5.9, 7.1], "r²SCAN+rVV10": [-0.47, 0.86, 4.7, 6.3, 7.4], "optB88-vdW": [-0.3, 0.95, 3.9, 5.6, 6.8], "RPBE": [-0.27, 0.96, 3.7, 5.5, 6.7], "bonds_at_the_saddle": "C–C 1.90 Å", "log10_prefactor": 13.9}, {"step": "H2(g) → H2*", "times": "17/6", "rev-vdW-DF2": [-0.52, 0.0, 5.8, 5.7, 5.7], "r²SCAN+rVV10": [-0.69, 0.0, 5.8, 5.7, 5.7], "optB88-vdW": [-0.44, 0.0, 5.8, 5.7, 5.7], "RPBE": [-0.28, 0.0, 5.8, 5.7, 5.7]}, {"step": "H2* → 2 H*, with no saddle by assumption", "times": "17/6", "note": "Many starts of H2* fell apart as they relaxed on the learned potential PET-MAD, so the simulation lets it split and rejoin with no saddle, beside any path that has one. DFT didn't test that.", "reaction_energy_eV": {"rev-vdW-DF2": -0.71, "r²SCAN+rVV10": -0.77, "optB88-vdW": -0.67, "RPBE": -0.66}}, {"step": "C* + H* → CH*", "times": "2/3", "rev-vdW-DF2": [-0.05, 0.79, 4.9, 6.4, 7.5], "r²SCAN+rVV10": [0.04, 0.86, 4.2, 5.8, 7.0], "optB88-vdW": [-0.11, 0.79, 5.0, 6.4, 7.5], "RPBE": [-0.12, 0.78, 5.1, 6.6, 7.6], "bonds_at_the_saddle": "C–H 1.62 Å", "log10_prefactor": 13.4}, {"step": "CH* + C* → CHC*", "times": "2/3", "values": "as above"}, {"step": "CHC* + H* → CH2C*", "rev-vdW-DF2": [0.1, 0.9, 3.8, 5.4, 6.6], "r²SCAN+rVV10": [0.18, 0.94, 3.3, 5.1, 6.3], "optB88-vdW": [-0.03, 0.91, 3.7, 5.4, 6.6], "RPBE": [-0.05, 0.89, 3.9, 5.6, 6.8], "bonds_at_the_saddle": "C–H 1.48 Å", "log10_prefactor": 13.4}, {"step": "CH2C* + H* → CH2CH*", "times": "2", "rev-vdW-DF2": [0.52, 0.62, 6.5, 7.7, 8.5], "r²SCAN+rVV10": [0.57, 0.66, 6.1, 7.3, 8.2], "optB88-vdW": [0.5, 0.62, 6.5, 7.7, 8.5], "RPBE": [0.49, 0.6, 6.7, 7.8, 8.6], "bonds_at_the_saddle": "C–H 1.52 Å", "log10_prefactor": 13.1}, {"step": "CH2CH* + H* → C2H4*", "times": "2", "rev-vdW-DF2": [0.31, 0.59, 6.7, 7.9, 8.7], "r²SCAN+rVV10": [0.35, 0.62, 6.4, 7.6, 8.4], "optB88-vdW": [0.27, 0.59, 6.7, 7.9, 8.7], "RPBE": [0.28, 0.58, 6.8, 8.0, 8.7], "bonds_at_the_saddle": "C–H 1.57 Å", "log10_prefactor": 13.1}, {"step": "C2H4* → C2H4(g)", "times": "2", "rev-vdW-DF2": [1.45, 1.45, 1.4, 4.1, 6.0], "r²SCAN+rVV10": [1.72, 1.72, -1.5, 1.7, 3.9], "optB88-vdW": [1.28, 1.28, 3.3, 5.6, 7.3], "RPBE": [0.53, 0.53, 11.2, 12.2, 12.9], "log10_prefactor": 16.9}]}]}, "competing_reactions": {"fastest_steps_of_each_reactant_and_ligand": {"Ru(C6H6)(tmm)*": [{"step": "Ru(C6H6)(tmm)* → Ru(CH2C(CH)CH2)(C6H6)* + H*", "values": "as above"}, {"step": "Ru(C6H6)(tmm)* → Ru(cyclo[CCHCHCHCHCH])(tmm)* + H*", "rev-vdW-DF2": [-3.18, 0.7, 6.6, 7.6, 8.3], "r²SCAN+rVV10": [-3.56, 0.69, 6.6, 7.7, 8.4], "optB88-vdW": [-2.86, 0.78, 5.7, 6.9, 7.7], "RPBE": [-1.95, 0.75, 6.0, 7.2, 8.0], "bonds_at_the_saddle": "C–H 1.60 Å", "log10_prefactor": 13.7}, {"step": "Ru(C6H6)(tmm)* → Ru(tmm)* + C6H6*", "note": "Its top isn't a converged saddle, but is held where a learned potential's was.", "rev-vdW-DF2": [-2.85, -0.3, 1.8, 3.3], "r²SCAN+rVV10": [-3.17, 1.17, 0.1, 2.2, 3.6], "optB88-vdW": [-2.63, 1.16, 0.2, 2.2, 3.6], "RPBE": [-1.77, 1.18, 0.0, 2.0, 3.5], "log10_prefactor": 12.4}, {"step": "Ru(C6H6)(tmm)* → Ru(C6H6)(tmm)(g)", "rev-vdW-DF2": [1.74, 1.74, -1.8, 1.4, 3.5], "r²SCAN+rVV10": [2.09, 2.09, -5.6, -1.8, 0.9], "optB88-vdW": [1.64, 1.64, -0.8, 2.2, 4.3], "RPBE": [-0.19, 0.0, 13.0, 13.1, 13.1], "log10_prefactor": 16.6}], "H2*": [{"step": "H2* → 2 H*", "rev-vdW-DF2": [-0.71, 0.04, 13.0, 13.1, 13.1], "r²SCAN+rVV10": [-0.77, 0.02, 13.0, 13.1, 13.1], "optB88-vdW": [-0.67, 0.05, 13.0, 13.1, 13.1], "RPBE": [-0.66, 0.04, 13.0, 13.1, 13.1], "bonds_at_the_saddle": "H–H 1.18 Å", "log10_prefactor": 13.4}, {"step": "H2* → H2(g)", "values": "as above"}], "tmm*": [{"step": "tmm* → CH2C(CH)CH2* + H*", "rev-vdW-DF2": [0.2, 0.77, 6.4, 7.6, 8.4], "r²SCAN+rVV10": [0.14, 0.75, 6.6, 7.7, 8.5], "optB88-vdW": [0.34, 0.91, 5.0, 6.4, 7.4], "RPBE": [0.33, 0.88, 5.2, 6.6, 7.6], "bonds_at_the_saddle": "C–H 1.60 Å", "log10_prefactor": 14.4}], "C6H6*": [{"step": "C6H6* → cyclo[CCHCHCHCHCH]* + H*", "rev-vdW-DF2": [0.28, 0.84, 5.3, 6.6, 7.6], "r²SCAN+rVV10": [0.26, 0.86, 5.0, 6.4, 7.4], "optB88-vdW": [0.35, 0.9, 4.6, 6.1, 7.1], "RPBE": [0.34, 0.89, 4.7, 6.2, 7.2], "bonds_at_the_saddle": "C–H 1.66 Å", "log10_prefactor": 14.0}, {"step": "C6H6* → C6H6(g)", "values": "as above"}]}, "the_precursor_alone": {"about": "One dose and purge of the precursor on the clean face at 400 °C, in rev-vdW-DF2's simulation.", "gases_given_off_less_taken_up_per_nm2": {"H2(g)": 7.4, "Ru(C6H6)(tmm)(g)": -2.1, "C6H6(g)": 0.92}, "left_on_each_nm2": {"CCHC*": 5.3}, "one_of_its_routes": "Ru(C6H6)(tmm)(g) → Ru(s) + C6H6(g) + 4/3 CCHC* + 7/3 H2(g)", "steps": [{"step": "Ru(C6H6)(tmm)(g) → Ru(C6H6)(tmm)*", "values": "as above"}, {"step": "Ru(C6H6)(tmm)* → Ru(CH2C(CH)CH2)(C6H6)* + H*", "values": "as above"}, {"step": "Ru(CH2C(CH)CH2)(C6H6)* → Ru(C6H6)* + CH2C(CH)CH2*", "values": "as above"}, {"step": "Ru(C6H6)* → Ru* + C6H6*", "values": "as above"}, {"step": "C6H6* → C6H6(g)", "values": "as above"}, {"step": "CH2C(CH)CH2* → CH2C(C)CH2* + H*", "values": "as above"}, {"step": "CH2C(C)CH2* → CH2C(C)CH* + H*", "values": "as above"}, {"step": "CH2C(C)CH* → CH2CC* + CH*", "times": "1/3", "values": "as above"}, {"step": "CH2C(C)CH* → CH2C(C)C* + H*", "times": "2/3", "values": "as above"}, {"step": "CH2C(C)C* → CH2CC* + C*", "times": "2/3", "values": "as above"}, {"step": "CH2CC* → CH2C* + C*", "values": "as above"}, {"step": "CH2C* → CHC* + H*", "rev-vdW-DF2": [-0.1, 0.81, 6.2, 7.5, 8.4], "r²SCAN+rVV10": [-0.18, 0.77, 6.6, 7.8, 8.7], "optB88-vdW": [0.03, 0.94, 4.8, 6.3, 7.4], "RPBE": [0.05, 0.93, 4.9, 6.4, 7.4], "bonds_at_the_saddle": "C–H 1.48 Å", "log10_prefactor": 14.6}, {"step": "CH* + C* → CHC*", "times": "1/3", "values": "as above"}, {"step": "CHC* + C* → CCHC*", "times": "4/3", "values": "as above"}, {"step": "2 H* → H2*, with no saddle by assumption", "times": "7/3", "values": "as above"}, {"step": "H2* → H2(g)", "times": "7/3", "values": "as above"}, {"step": "Ru* → Ru(s)", "values": "as above"}]}, "by_thermodynamics": {"about": "Each reactant's most favourable overall reaction by itself or with the film, whatever its rate, among the calculated solids and this network's gases, by rev-vdW-DF2's free energy at 300 °C.", "Ru(C6H6)(tmm)": {"reaction": "Ru(C6H6)(tmm)(g) → Ru(s) + 7 C(s) + 3 CH4(g)", "electronic energy, and free energy at 200, 300 and 400 °C with each gas at 1 bar, in eV": {"rev-vdW-DF2": [-5.36, -6.56, -6.78, -6.99], "r²SCAN+rVV10": [-5.51, -6.7, -6.93, -7.14], "optB88-vdW": [-5.46, -6.66, -6.89, -7.1], "RPBE": [-4.43, -5.63, -5.85, -6.06]}, "agreement": "The functionals agree on the sign at 300 °C, where they differ by up to 1.08 eV, or 16% of its mean size."}, "H2": "none"}, "decomposition_in_the_gas": {"method": "Single points in Gaussian bases in our DFT code, on PBE0-D3(BJ) structures, for the single steps that a search with the learned potential OrbMol-v2 found likeliest. Saddles have transition-state theory's rates, and bonds that break without one a ceiling, from rejoining at every collision. The rates are for 10 Pa of the vapour in 100 Pa of N2, and are forward ones alone, so less is lost where the products rejoin. Surfaces, chains and routes of several steps aren't counted, and can be far faster. Against 5 measured rates of silanes' and aluminium alkyls' eliminations at high pressure, the rates were off by a mean factor of 18.1 in ωB97M-V, 19.8 in PBE0-D3(BJ) and 86.0 in r²SCAN-D4. As free-energy barriers, in ωB97M-V, 8 differences between them of over 0.2 eV (0.68 on average) were 29% off, and 100% had the right sign. So ωB97M-V missed our pass mark (tenfold, with differences under 50% off and 85% right in sign). No transition metal's rate was checked, nor the slowing at low pressure. These rates aren't in the simulation.", "Ru(C6H6)(tmm)": {"fastest_at_400_°C": "Ru(C6H6)(tmm) → Ru(tmm) + C6H6", "doubts": ["Some of these results are doubtful; see the notes after them."], "log10 of a ceiling on the calculated channels' forward rate per second at 200, 300 and 400 °C": {"ωB97M-V": [-11.8, -6.5, -2.8], "PBE0-D3(BJ)": [-12.4, -7.0, -3.2], "r²SCAN-D4": [-13.9, -8.2, -4.2], "ωB97M(2)": [-18.7, -12.2, -7.6], "CCSD(T)": [-16.1, -10.0, -5.8]}, "notes_on_the_results": {"doubts": ["ωB97M-V's energy of Ru(C6H6)(tmm) → Ru(tmm) + C6H6 is 39 kJ/mol below CCSD(T)'s 324 (both electronic), so the main value is unsure.", "The energy of Ru(C6H6)(tmm) → Ru(tmm) + C6H6 by ωB97M(2) lies 44 kJ/mol outside the other functionals' 285 to 304 (all electronic). Either side may be wrong."]}}, "H2": {"fastest_at_400_°C": "H2 → 2 H", "log10 of a ceiling on the calculated channels' forward rate per second at 200, 300 and 400 °C": {"ωB97M-V": [-39.8, -31.6, -25.8], "PBE0-D3(BJ)": [-38.0, -30.1, -24.5], "r²SCAN-D4": [-39.4, -31.3, -25.6], "ωB97M(2)": [-39.8, -31.6, -25.8], "CCSD(T)": [-40.2, -31.9, -26.1]}}}}, "simulated_growth": {"about": "Simulated every 25 °C. Growth is the metal's atoms a nm² in the last cycle, and counts from 0.15. It's unlimited, as in chemical vapour deposition, if it's over 30 or if a dose of the precursor by itself still deposits over a quarter as much after 200 to 1,900 s of it, on the shared steps, which lack any traps or routes that this cycle's add. That deposit may then still be changing, by tenfold or more. What one reactant deposits otherwise is named at about that share, and etching is a net loss of the metal. Such rates assume an endless supply of gas. Self-limited growth needn't be saturated, since the cycle may clear the residues that stop a reactant by itself. A window is where growth is self-limited, the metal's share of the deposit is within 9 at.% of the film's, the precursor doesn't go on depositing with its residues, and no foreign solid is named. One is named only if it's favoured at the end of every dose (in unlimited growth, of the precursor's), among the elements and the incomplete set of compounds, nearly all binary, that were calculated. The face also has to hold over one atom a nm² of each of its foreign elements, even if only in whole ligands, so a solid may be favoured within a window too. Of several, the one that gains most for each of its atoms is named, though another may be more stable. All four functionals put every checked deposition from a halide, a carbonyl or RuO4 too far uphill, by about half of its enthalpy's mean size, so a lack of growth, or etching, may be false even where they agree.", "doubt": "The precursor's carbon has no sink in the model's main runs, so any that stays shuts the face, and limits the growth by assumption. A lack of deposition by the precursor alone, or a window's upper end, is therefore no sign that it's stable. In the other limit, if its carbon can also become graphite with no barrier, which may be too easy, the precursor alone first goes on depositing at 275 °C in rev-vdW-DF2. Only bare C atoms and chains become graphite, so any other fragments can jam the face, and delay that by over 100 K.", "rev-vdW-DF2": {"outcomes": {"50 to 200 °C": "no growth of Ru, with solid C favoured", "225 to 650 °C": "self-limited growth, with solid C favoured"}, "°C": [100, 150, 200, 250, 300, 350, 400], "Ru in a cycle": [0.0099, 0.047, 0.027, 0.92, 1.3, 1.3], "Ru from the precursor alone, with no sink for its carbon": [0, 0, 0, 0, 0, 0, 0], "Ru from the precursor alone, if its residues can form solids, and its carbon graphite, with no barrier": [0, 0, 0.0085, 0, 5.3, 26, 970], "still_changing_in_the_last_cycle": "50 and 150 to 200 °C", "earlier_cycles_that_did_grow_where_the_last_doesn't,_if_ten_or_more": {"75 °C": 25, "100 °C": 25, "125 °C": 42, "150 °C": 27, "200 °C": 28}, "C left in broken ligands by its first dose": [14, 14, 14, 15, 15, 16, 16], "at_200_°C_where_the_cycles_give_no_growth": {"left_on_each_nm2": {"CCHC*": 4.2, "CCHCHC*": 0.6, "CH*": 0.2, "CCHCHCCHC*": 0.074}, "most_limiting_step": "CH3* + H* → CH4*, in the dose and purge of H2. Its barrier on the bare face is 1.16 eV. Made ten times faster both ways, it raises the growth a few cycles later from 0.025 to 0.14, the most of 20 tried that pile up no residue. Over the last 20 of 200 more cycles the mean growth is 0.27 with that haste, and 0.022 without."}}, "r²SCAN+rVV10": {"outcomes": {"50 to 225 °C": "no growth of Ru, with solid C favoured", "250 to 300 °C": "self-limited growth, with solid C favoured", "325 to 650 °C": "self-limited growth"}, "°C": [100, 150, 200, 250, 300, 350, 400], "Ru in a cycle": [0.0056, 0.087, 0.14, 0.58, 2.6, 2.9, 2.8], "Ru from the precursor alone, with no sink for its carbon": [0, 0, 0, 0, 0, 0, 0], "Ru from the precursor alone, if its residues can form solids, and its carbon graphite, with no barrier": [0, 0, 0, 2.9, 4.7, 5.8, 29], "still_changing_in_the_last_cycle": "50 °C", "C left in broken ligands by its first dose": [13, 12, 12, 14, 15, 15, 16], "at_225_°C_where_the_cycles_give_no_growth": {"left_on_each_nm2": {"CCHC*": 2.8, "H*": 0.57, "CCHCHC*": 0.51}, "most_limiting_step": "CH3* + H* → CH4*, in the dose and purge of H2. Its barrier on the bare face is 1.28 eV. Made ten times faster both ways, it raises the growth a few cycles later from 0.13 to 1.5, the most of 24 tried that pile up no residue. Over the last 20 of 200 more cycles the mean growth is 1.5 with that haste, and 0.13 without."}}, "optB88-vdW": {"outcomes": {"50 to 125 °C": "no growth of Ru, with solid C favoured", "150 °C": "self-limited growth, with solid C favoured", "175 to 200 °C": "no growth of Ru, with solid C favoured", "225 to 650 °C": "self-limited growth, with solid C favoured"}, "°C": [100, 150, 200, 250, 300, 350, 400], "Ru in a cycle": [0.053, 0.16, 0.025, 1.1, 1.5, 1.7, 2.0], "Ru from the precursor alone, with no sink for its carbon": [0, 0, 0, 0, 0, 0, 0], "Ru from the precursor alone, if its residues can form solids, and its carbon graphite, with no barrier": [0, 0, 0, 0, 5.0, 80, 2200], "still_changing_in_the_last_cycle": "100 to 175 °C", "earlier_cycles_that_did_grow_where_the_last_doesn't,_if_ten_or_more": {"50 °C": 34, "75 °C": 25, "100 °C": 27, "125 °C": 55, "175 °C": 26, "200 °C": 33}, "C left in broken ligands by its first dose": [15, 14, 15, 15, 15, 16, 16], "at_125_°C_where_the_cycles_give_no_growth": {"left_on_each_nm2": {"CCHC*": 3.2, "CCHCHCCHC*": 0.61, "H*": 0.19}, "most_limiting_step": "CH3* + H* → CH4*, in the dose and purge of H2. Its barrier on the bare face is 1.06 eV. Made ten times faster both ways, it raises the growth a few cycles later from 0.036 to 0.14, the most of 19 tried that pile up no residue. Over the last 20 of 200 more cycles the mean growth is 0.099 with that haste, and 0.019 without."}}, "RPBE": {"outcomes": {"50 to 400 °C": "no growth of Ru", "425 to 600 °C": "no growth of Ru, with solid C favoured", "625 to 650 °C": "no growth of Ru"}, "°C": [100, 150, 200, 250, 300, 350, 400], "Ru in a cycle": [0, 0, 0, 0, 0, 0, 0], "Ru from the precursor alone, with no sink for its carbon": [0, 0, 0, 0, 0, 0, 0], "Ru from the precursor alone, if its residues can form solids, and its carbon graphite, with no barrier": [0, 0, 0, 0, 0, 0, 0], "C left in broken ligands by its first dose": [0, 0, 0, 0, 0.012, 0.025, 0.049], "at_400_°C_where_the_cycles_give_no_growth": {"left_on_each_nm2": {"C*": 1.3}, "most_limiting_step": "None was found within a few cycles, but making CH3* + H* → CH4* ten times faster both ways helps later. Over the last 20 of 200 more cycles the mean growth is 0.0037 with that haste, and 0.0021 without. No other step was followed so long."}}, "rev-vdW-DF2, if every adsorbate crowds every other": {"50 to 225 °C": "no growth of Ru, with solid C favoured", "250 to 650 °C": "self-limited growth, with solid C favoured"}}, "one_simulated_cycle": {"about": "Cycle 5 of rev-vdW-DF2's simulation at 325 °C, on each nm². Only the largest amounts are given.", "doses": [{"dose": "Ru(C6H6)(tmm)", "gases_given_off_less_taken_up": {"H2(g)": 2.4, "Ru(C6H6)(tmm)(g)": -1.3, "C6H6(g)": 1.1}, "left_after_its_purge": {"CCHC*": 4.1, "CH2CC*": 1.1}}, {"dose": "H2", "gases_given_off_less_taken_up": {"H2(g)": -6.1, "CH4(g)": 1.9, "C2H4(g)": 1.3, "CH3CHCH2(g)": 0.54}, "left_after_its_purge": {"CCHC*": 2.4, "C*": 2.1, "C2*": 0.062}}]}, "simulated_window_up_to_400_°C": {"rev-vdW-DF2": "none", "r²SCAN+rVV10": "325 to 400 °C", "optB88-vdW": "none", "RPBE": "none", "agreement": "The functionals disagree on whether there is one.", "rev-vdW-DF2, if every adsorbate crowds every other": "none", "what the precursor's own deposition leaves of each window if its carbon can also become graphite with no barrier": {"r²SCAN+rVV10": "none"}, "self-limited growth, without the window's other conditions": {"rev-vdW-DF2": "225 to 400 °C", "r²SCAN+rVV10": "250 to 400 °C", "optB88-vdW": "150 and 225 to 400 °C", "RPBE": "none"}}}